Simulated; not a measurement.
{"formula": "CaZrGeO5", "space_group": "P-1", "property": "surface energy and band edges", "of": {"face": "(1 0 0)", "termination": "O, with Ca at 1.30 Å beneath it as cut"}, "method": {"name": "r²SCAN on a slab", "program": "dft"}, "notes": ["The cut isn't flat, but goes round some atoms.", "The cut breaks 14.3 Ca–O (2.41 to 2.61 Å) and 4.8 Zr–O (2.14 Å) bonds per nm², for the two new faces together.", "The slab is bare and stoichiometric. A learned potential (PET-OMat) chose its cut and starting positions, from which r²SCAN relaxed it, with its middle held.", "The remaining notes are on the crystal's structure and ground state.", "The gap in r²SCAN is typically 20 to 30% too narrow, by our tests."], "caution": "Some of these results are doubtful; see the notes after them.", "structure": {"cell": {"a": 5.579, "b": 5.79, "c": 7.469, "alpha": 104.42, "beta": 101.78, "gamma": 107.29}, "sites": [["Ca", "2i", 0.3462, 0.6811, 0.2052], ["Zr", "1a", 0, 0, 0], ["Zr", "1b", 0, 0, 0.5], ["Ge", "2i", 0.3148, 0.6747, 0.7508], ["O", "2i", 0.0734, 0.6627, 0.8728], ["O", "2i", 0.1028, 0.9303, 0.2509], ["O", "2i", 0.2829, 0.3748, 0.6045], ["O", "2i", 0.3112, 0.891, 0.6251], ["O", "2i", 0.3975, 0.2459, 0.0567]], "relaxed_in": "r²SCAN", "starting_structure": "a calculated one from the Materials Project", "slab": {"atoms": 64, "thickness_A": 20.3, "surface_cell": {"a": 5.79, "b": 7.47, "gamma": 104.4}}}, "values": {"surface_energy_J_per_m2": null, "ionisation_energy_eV": null, "electron_affinity_eV": null}, "ground_state": {"method": "r²SCAN", "program": "dft", "energy_above_hull_meV_per_atom": 10, "magnetic_order": "none"}, "notes_on_the_results": {"notes": ["More than 3.5 Å below the face, neighbouring atoms move 0.7 Å against each other as the slab relaxes, so it may no longer be a piece of this crystal. So its figures are unreliable, and none is given as a value."], "on_the_method": {"known_error": "None applies, since it gives no value."}}, "run_times": {"this_property": ["The learned potential PET-OMat, first guess at the structure, which DFT may not use (16 atoms): 10 s on 4 vCPUs (AMD EPYC).", "The learned potential PET-OMat, screening and relaxations of candidate slabs, 3 runs (at most 128 atoms): from 2.5 min (1 face) to 14 min (18 faces) on 16 vCPUs, summing to 20 min.", "r²SCAN relaxation in a fixed cell, 10 runs (cell with vacuum): from 25 s (64 atoms, 6 k-points, 6 steps) to 2.2 min (64 atoms, 9 k-points, 13 steps) on 16 vCPUs (Intel Xeon), summing to 9.5 min.", "r²SCAN single point, 4 runs: from 10 s (16 atoms, 72 k-points) to 70 s (64 atoms, 9 k-points, cell with vacuum) on 4 vCPUs, summing to 1.9 min.", "r²SCAN single point, 14 runs (cell with vacuum): from 14 s (64 atoms, 4 k-points) to 76 s (96 atoms, 8 k-points) on 16 vCPUs (Intel Xeon), summing to 9.0 min.", "r²SCAN single point with band energies, 5 runs (cell with vacuum): from 93 s (64 atoms, 12 k-points, bands at 29 k-points) to 3.5 min (96 atoms, 8 k-points, bands at 22 k-points) on 16 vCPUs (Intel Xeon), summing to 13 min.", "r²SCAN single point with band energies, 2 runs (16 atoms, bands at 1 k-point): 10 s (36 k-points) and 12 s (45 k-points) on 4 vCPUs (Intel Xeon).", "HSE06 single point with band energies (16 atoms, 36 k-points, bands at 2 k-points): 23 s on 16 vCPUs (Intel Xeon).", "HSE06 single point, 4 runs (cell with vacuum): from 93 s (48 atoms, 6 k-points) to 3.5 min (64 atoms, 6 k-points) on 16 vCPUs (Intel Xeon), summing to 11 min.", "Together these used 17 vCPU-hours.", "These runs were for 5 cuts of its faces together."]}}